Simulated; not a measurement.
{"formula": "C15H12AgF3N4O3S", "space_group": "P-1", "property": "band gap", "method": {"name": "HSE06, without phonons or spin–orbit coupling, but for the values that name the coupling", "program": "dft", "known_error": "In our tests on 80 compounds of Cu or Ag, HSE06 missed the measured gap by 0.35 eV on average, and was usually too narrow."}, "notes": ["HSE06's band edges were sought on its k-mesh, at points where the ground state's bands lie at or near their edges, and where its own levels pointed to a narrower gap. So a place that symmetry doesn't fix is usually taken from those bands, and is only rough.", "Coordinates of k are in the reciprocal axes of the conventional cell."], "caution": "The crystal's structure or ground state is in some doubt; see the notes after the results.", "values": {"band_gap_eV": 3.97, "gap_type": "indirect", "valence_top_at": "zone-boundary point k = (0.5, 0, 0)", "conduction_bottom_at": "zone-boundary point k = (0.5, 0, −0.5)", "least_direct_gap_eV": 4.01, "least_direct_gap_at": "near k = (0.36, 0.11, −0.54)", "band_gap_with_spin_orbit_eV": 3.96}, "structure": {"cell": {"a": 9.538, "b": 9.635, "c": 10.759, "alpha": 110.38, "beta": 110.33, "gamma": 91.51}, "sites": [["Ag", "2i", 0.145, 0.2696, 0.0117], ["C", "2i", 0.084, 0.942, 0.3105], ["C", "2i", 0.1065, 0.1838, 0.4995], ["C", "2i", 0.1471, 0.0406, 0.4555], ["C", "2i", 0.1656, 0.2769, 0.6427], ["C", "2i", 0.2206, 0.555, 0.4035], ["C", "2i", 0.2478, 0.9938, 0.558], ["C", "2i", 0.2544, 0.8916, 0.9874], ["C", "2i", 0.2389, 0.5855, 0.2912], ["C", "2i", 0.2666, 0.2309, 0.746], ["C", "2i", 0.3071, 0.0878, 0.7006], ["C", "2i", 0.3376, 0.6032, 0.5361], ["C", "2i", 0.3755, 0.6685, 0.3153], ["C", "2i", 0.4027, 0.2735, 0.3075], ["C", "2i", 0.4748, 0.6845, 0.5594], ["C", "2i", 0.4924, 0.7176, 0.4479], ["O", "2i", 0.1361, 0.6779, 0.7316], ["O", "2i", 0.1906, 0.6083, 0.9393], ["O", "2i", 0.3992, 0.6845, 0.8833], ["N", "2i", 0.0324, 0.8596, 0.1917], ["N", "2i", 0.1264, 0.5276, 0.155], ["N", "2i", 0.3009, 0.2409, 0.1995], ["N", "2i", 0.3191, 0.3206, 0.8896], ["H", "2i", 0.0282, 0.2202, 0.4209], ["H", "2i", 0.0199, 0.5036, 0.1505], ["H", "2i", 0.1152, 0.49, 0.3844], ["H", "2i", 0.1315, 0.5851, 0.0931], ["H", "2i", 0.1333, 0.3869, 0.6759], ["H", "2i", 0.278, 0.8831, 0.5243], ["H", "2i", 0.3249, 0.5789, 0.6227], ["H", "2i", 0.3089, 0.4304, 0.9133], ["H", "2i", 0.3843, 0.0506, 0.7788], ["H", "2i", 0.3884, 0.6932, 0.2285], ["H", "2i", 0.402, 0.2191, 0.5336], ["H", "2i", 0.4169, 0.303, 0.9555], ["S", "2i", 0.2438, 0.6954, 0.8715], ["F", "2i", 0.1159, 0.9247, 0.97], ["F", "2i", 0.3295, 0.9126, 0.1249], ["F", "2i", 0.3282, 0.9849, 0.9547]], "relaxed_in": "r²SCAN+rVV10", "starting_structure": "a measured one from the Crystallography Open Database"}, "ground_state": {"method": "r²SCAN+rVV10", "program": "dft", "energy_above_hull_meV_per_atom": 295, "band_gap_eV": 3.16, "magnetic_order": "none"}, "notes_on_the_results": {"notes": ["The gap with spin–orbit coupling is HSE06's, less the 0.01 eV that the coupling takes from the gap in r²SCAN on this structure.", "The remaining notes are on the crystal's structure and ground state.", "The crystal's relaxation moved far from the starting structure.", "Its volume ends 9% smaller than in the measured structure from which it began. The calculation leaves out thermal and zero-point expansion."]}, "run_times": {"this_property": ["HSE06 single point with band energies (78 atoms, 8 k-points, bands at 6 k-points): 80 s on 32 vCPUs (Intel Xeon).", "r²SCAN single point, 2 runs (78 atoms): 15 s (18 k-points) and 16 s (48 k-points) on 16 vCPUs.", "r²SCAN single point with band energies, 3 runs (78 atoms, 18 k-points): from 21 s (bands at 15 k-points) to 53 s (bands at 67 k-points) on 16 vCPUs (Intel Xeon), summing to 2.0 min.", "r²SCAN+SOC single point with band energies (78 atoms, 18 k-points, with a search for the band edges over many further k-points): 88 s on 16 vCPUs (Intel Xeon).", "Together these used 1.8 vCPU-hours.", "Of these, the runs added for a study of the band edges with spin–orbit coupling (methods run: r²SCAN, r²SCAN+SOC) used 63 vCPU-minutes.", "A calculation may also rest on runs that weren't added for it."]}}